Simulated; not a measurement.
{"formula": "La2HfVN5", "space_group": "Cmc2_1", "property": "spin–orbit splittings at the band edges", "method": {"name": "r²SCAN with spin–orbit coupling", "program": "dft", "known_error": "In our tests on 11 semiconductors with no atom heavier than tellurium, r²SCAN's split-off energies were typically 5% under the measured ones (in Carrier and Wei, arXiv:cond-mat/0403409), while its gaps are usually too narrow, and its spin splittings have had only one test against measurement (Sakano et al., arXiv:1205.3005)."}, "notes": ["The bands, and so the gap, were made self-consistent with spin–orbit coupling, with no atom moved.", "Coordinates of k are in the reciprocal axes of the conventional cell.", "The remaining notes are on the crystal's structure and ground state.", "The gap in r²SCAN is typically 20 to 30% too narrow, by our tests."], "values": {"r²SCAN_gap_without_the_coupling_eV": 1.25, "r²SCAN_gap_with_the_coupling_eV": 1.25, "valence_top_at": "near k = (0, 0.04, 0)", "conduction_bottom_at": "zone-boundary point k = (0, 1, 0)", "valence_spin_splitting_meV": 5, "valence_spin_splitting_coefficient_α_eV_Å": 0.13, "conduction_spin_splitting_meV": 0, "conduction_spin_splitting_coefficient_α_eV_Å": 0.1}, "structure": {"cell": {"a": 3.385, "b": 14.308, "c": 10.668}, "sites": [["La", "4a", 0, 0.1142, 0], ["La", "4a", 0, 0.136, 0.3448], ["Hf", "4a", 0, 0.2028, 0.6397], ["V", "4a", 0, 0.4494, 0.2416], ["N", "4a", 0, 0.0353, 0.6657], ["N", "4a", 0, 0.2929, 0.0132], ["N", "4a", 0, 0.3284, 0.2843], ["N", "4a", 0, 0.3432, 0.6653], ["N", "4a", 0, 0.4953, 0.8857]], "relaxed_in": "r²SCAN", "starting_structure": "a calculated one from the Alexandria database"}, "ground_state": {"method": "r²SCAN", "program": "dft", "energy_above_hull_meV_per_atom": 23, "magnetic_order": "none"}, "notes_on_the_results": {"notes": ["Without the coupling, neither edge is a threefold level that lies clear of the other bands, so no split-off energy is given.", "Spins at the valence edge: the band's two branches lie 4.7 meV apart. The edge lies 0.018 Å⁻¹ from Γ, where time reversal makes them meet, and under 1 meV higher than the band there. Near Γ they part by 2αk, with a linear coefficient α of 0.13 eV Å along [0 1 0] and next to nothing across it. The spins keep mostly to one axis, along [1 0 0]. Their component along it makes up 99% of their squared length, with each direction of k weighted by its splitting squared. Rashba's pattern makes up 59% of the spins' squared length, with the same weights.", "Spins at the conduction edge: the band's two branches lie within 1 meV of each other. Near the zone-boundary point k = (0, 1, 0) they part by 2αk, with a linear coefficient α of 0.10 eV Å along [1 0 0], under 0.05 along [0 1 0], and next to nothing at right angles to both. The spins keep mostly to one axis, along [0 1 0]. Their component along it makes up 91% of their squared length, with each direction of k weighted by its splitting squared. Rashba's pattern makes up 79% of the spins' squared length, with the same weights."]}, "run_times": {"this_property": ["r²SCAN+SOC single point with band energies (18 atoms, 40 k-points, with a search for the band edges over many further k-points): 80 s on 16 vCPUs (AMD EPYC)."]}}